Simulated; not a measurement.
{"formula": "LaWN3", "space_group": "R3c", "property": "band gap under pressure", "method": {"name": "r²SCAN, from cells of slightly less and more volume with the shape and atoms relaxed, at 0 K", "program": "dft", "known_error": "In our tests of r²SCAN on nine mostly stiff crystals without moments, the gap's dE/d ln V was on average 1.0 eV from the measured one and its dE/dP 7 meV per GPa, though a soft crystal's error per GPa can be many times that."}, "notes": ["The slopes leave out spin–orbit coupling, which can change them.", "The remaining notes are on the crystal's structure and ground state.", "The gap in r²SCAN is typically 20 to 30% too narrow, by our tests."], "values": {"gap_slope_with_pressure_meV_per_GPa": -28.2, "gap_slope_with_log_volume_eV": 5.04, "least_direct_gap_slope_with_log_volume_eV": 4.28, "hydrostatic_bulk_modulus_GPa": 179}, "structure": {"cell": {"a": 5.681, "c": 13.925}, "sites": [["La", "6a", 0, 0, 0], ["W", "6a", 0, 0, 0.2479], ["N", "18b", 0.0006, 0.4511, 0.0186]], "relaxed_in": "r²SCAN", "starting_structure": "a calculated one from the Materials Project"}, "ground_state": {"method": "r²SCAN", "program": "dft", "energy_above_hull_meV_per_atom": 0, "band_gap_eV": 1.47, "band_gap_with_spin_orbit_eV": 1.38, "magnetic_order": "none"}, "notes_on_the_results": {"notes": ["With 2% less and more volume (steps of 0.02 in ln V), and the shape and atoms relaxed, the pressure changes by +3.84 and −3.31 GPa, which is a bulk modulus of 179 GPa. Each 1% of volume changes a by 0.26% and c by 0.48%.", "The r²SCAN gap changes by −98 meV when squeezed and by +104 meV when stretched, so dE/d ln V is 5.04 eV and dE/dP is −28.2 meV per GPa.", "The least direct gap changes by −84 meV when squeezed and by +87 meV when stretched, so its dE/d ln V is 4.28 eV and its dE/dP is −23.9 meV per GPa."]}, "run_times": {"this_property": ["r²SCAN relaxation in a fixed cell, 5 runs (10 atoms, 7×7×7 k-mesh): from 12 s (3 steps) to 28 s (5 steps) on 16 vCPUs, summing to 88 s.", "r²SCAN single point with band energies, 3 runs (10 atoms, 4×4×4 k-mesh, bands at 39 k-points): 15 s each on 4 vCPUs (AMD EPYC), summing to 45 s.", "Together these used 26 vCPU-minutes."]}}